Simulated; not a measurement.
{"material": "amorphous Ge₂₂Se₅₅Te₂₃", "nominal_atomic_percent": {"Ge": 22.0, "Se": 55.0, "Te": 23.0}, "how_its_cells_were_made": "A learned potential (a NEP) cooled 6 melts of about 100 atoms (starting temperature 1200 K) at 0.7 K/ps, under 0.3 GPa, and another, PET-MAD, annealed them. VASP, in r²SCAN+rVV10 without spin, then relaxed each glass's atoms and volume at 0 K. The melts were cooled under a load, which was chosen to bring six trial glasses near their measured densities. So fast a quench leaves more disorder than a real glass has, and the composition may really crystallise or unmix.", "cell": "Number 6 of 6. One cell's values scatter about the glass's.", "atoms_in_the_cell": {"Ge": 22, "Se": 55, "Te": 23}, "structure": {"method": "A learned potential's quench, last relaxed in r²SCAN+rVV10 by our DFT code.", "cubic_cell_side_angstrom": 14.841, "positions_angstrom": {"Ge": [[5.51, 11.28, 13.82], [7.56, 10.2, 3.38], [6.76, 8.76, 8.26], [6.38, 9.1, 11.89], [9.58, 14.74, 12.38], [9.74, 3.34, 7.19], [9.8, 5.63, 9.19], [4.15, 3.23, 8.61], [10.49, 0.85, 5.84], [14.3, 14.26, 13.75], [3.16, 9.53, 7.75], [0.52, 2.06, 12.41], [12.48, 7.25, 7.06], [13.42, 11.84, 0.61], [11.94, 13.38, 3.7], [12.21, 13.06, 7.25], [14.52, 9.02, 13.45], [8.64, 1.95, 14.49], [0.46, 7.7, 5.99], [6.28, 5.77, 10.47], [4.17, 10.92, 2.46], [10.55, 12.77, 10.21]], "Se": [[13.8, 9.25, 7.09], [2.83, 8.01, 5.94], [14.68, 7.92, 3.77], [11.25, 3.78, 8.97], [5.46, 9.13, 3.42], [11.14, 7.61, 9.04], [13.05, 0.47, 2.86], [7.45, 12.1, 1.93], [12.58, 0.5, 6.87], [5.43, 12.92, 2.82], [12.56, 12.68, 13.42], [8.67, 12.66, 11.63], [0.8, 14.59, 11.79], [0.97, 7.03, 13.64], [13.71, 1.69, 14.09], [6.79, 1.78, 1.12], [11.28, 4.44, 1.75], [2.41, 4.79, 8.19], [7.36, 9.76, 13.95], [14.16, 9.59, 0.87], [5.32, 10.51, 7.65], [11.2, 6.56, 5.12], [5.34, 6.96, 12.28], [5.46, 3.57, 10.57], [9.74, 14.12, 4.25], [11.49, 11.75, 2.02], [6.06, 13.57, 13.86], [1.02, 10.64, 12.42], [12.28, 11.1, 10.23], [12.29, 8.57, 12.62], [5.41, 14.04, 6.99], [8.04, 9.25, 10.2], [8.42, 10.88, 5.47], [8.03, 1.67, 12.19], [8.58, 5.74, 11.2], [11.45, 0.02, 10.9], [2.07, 11.24, 3.43], [14.33, 5.75, 7.09], [2.56, 3.09, 13.05], [5.48, 6.75, 8.46], [3.62, 10.52, 0.2], [8.29, 5.2, 7.39], [10.84, 3.11, 5.09], [12.91, 11.93, 5.29], [9.97, 12.63, 7.89], [14.46, 3.37, 10.62], [1.8, 11.47, 7.48], [10.11, 0.08, 14.69], [13.65, 12.62, 9.09], [4.75, 10.79, 11.61], [0.53, 13.19, 0.75], [2.65, 8.33, 9.75], [8.71, 1.23, 7.36], [9.06, 8.62, 2.35], [0.41, 0.35, 3.67]], "Te": [[9.92, 4.24, 14.4], [0.49, 9.59, 10.14], [6.87, 5.58, 0.57], [0.42, 2.41, 5.19], [12.33, 6.69, 1.15], [4.12, 5.87, 0.95], [2.69, 1.16, 9.14], [8.51, 8.5, 6.36], [12.65, 6.31, 11.54], [14.24, 4.0, 3.21], [1.41, 5.86, 2.96], [3.37, 3.56, 2.19], [11.31, 8.62, 3.55], [4.14, 0.89, 5.62], [7.68, 5.22, 3.12], [1.41, 5.19, 10.46], [8.29, 2.45, 3.04], [4.58, 14.18, 9.74], [3.21, 1.45, 0.03], [5.37, 3.25, 6.3], [13.89, 5.36, 13.91], [3.22, 12.36, 5.54], [3.75, 14.07, 12.78]]}}, "density": {"method": "The volume that VASP's r²SCAN+rVV10 gave after the learned potential's quench.", "known_error": "It was about 4% under the measured density in 32 chalcogenide glasses and films.", "g_per_cm3": 4.51}, "thermal_conductivity": {"method": "Calculated by the harmonic theory of Allen and Feldman, in r²SCAN+rVV10 without spin, by our plane-wave PAW DFT code. That relaxed the cell's atoms again at its volume, to 0.003 eV/Å, and found its force constants by perturbation theory, at 300 eV and Γ. They were interpolated to 4×4×4 wavevectors, with the long-ranged forces of the Born charges. A mode's diffusivity sums its couplings to the others by the heat flux, and we gave that sum's delta function a Gaussian's standard deviation of 0.35 meV, which is four spacings of the lower half of the modes. The modes have Bose–Einstein statistics, and the structure is frozen at every temperature. Anharmonicity, the long free paths of sound waves, any electrons' heat and a film's interfaces are left out.", "known_error": "It usually reads low, and it failed its check on changes. For about 35 chalcogenide glasses and films at room temperature, it gave a median of about 0.75 of the measured value, and 0.6 to 1.15 for eight in ten. Most bulk selenides read about 0.7, as did Ge₂Sb₂Te₅, the best-measured film, while one laboratory's films and two Te-rich glasses mostly read high. It followed the changes among bulk Ge–Ga–Se glasses, but among like tellurides it did worse than assuming none. Other temperatures are unchecked, and many such glasses soften or crystallise below 600 K.", "at_300_k_w_per_m_k": 0.131, "along_x_y_and_z_at_300_k_w_per_m_k": [0.11, 0.131, 0.152], "by_temperature_w_per_m_k": {"100 K": 0.119, "150 K": 0.125, "200 K": 0.128, "250 K": 0.13, "300 K": 0.131, "400 K": 0.132, "500 K": 0.132, "600 K": 0.132}}, "dielectric_response": {"method": "Perturbation theory in r²SCAN+rVV10 by our DFT code, on one shifted k-point, with the ions' part from the harmonic modes at Γ. One soft mode can dominate that part in a cell.", "known_error": "These weren't checked against measurements, and defect levels in a quenched cell's gap can inflate them. In 99 chalcogenide cells the electronic constant was a median 6% above that of a method in VASP, and the static one 9%. In this cell, the program warned that the k-points may be too few for this response.", "electronic_dielectric_constant": 7.97, "static_dielectric_constant": 14.8, "mean_born_charges_e": {"Ge": 2.46, "Se": -1.16, "Te": 0.42}}, "run_times": ["r²SCAN+rVV10 relaxation, perturbation theory with a field and Allen–Feldman sums in our DFT code (100 atoms): 2,973 s on 16 vCPUs (AMD EPYC)."]}